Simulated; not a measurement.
{"formula": "AuGaSe2", "space_group": "Cc", "property": "Mössbauer parameters", "of": {"nucleus": "197Au"}, "method": {"name": "r²SCAN+rVV10", "program": "dft", "known_error": "Those of linear gold(I) were 11 to 38% too small, and those of square-planar gold(III) up to 1.9 mm/s off, most of all where the measured one is near zero."}, "notes": ["Spin–orbit coupling is left out, which can move the gradients at and beside Au. In our tests it moved some heavy elements' by next to nothing, and Bi's in Bi₂Se₃ by over half.", "The remaining notes are on the crystal's structure and ground state.", "The gap in r²SCAN+rVV10 is typically 20 to 30% too narrow, by our tests."], "structure": {"cell": {"a": 9.032, "b": 8.814, "c": 6.415, "beta": 131.82}, "sites": [["Au", "4a", 0, 0.0166, 0], ["Ga", "4a", 0.0891, 0.3811, 0.4598], ["Se", "4a", 0.1682, 0.3662, 0.1684], ["Se", "4a", 0.2617, 0.1699, 0.794]], "relaxed_in": "r²SCAN+rVV10", "starting_structure": "a calculated one, made by putting other elements into a structure from the Materials Project or the Crystallography Open Database and relaxing it with the learned potential PET-OMat"}, "values": {"sites": {"Au": {"isomer_shift_mm_per_s": null, "quadrupole_splitting_mm_per_s": -4.36, "Vzz_1e21_V_per_m2": -40.9, "asymmetry": 0.19, "Vzz_axis": "towards a neighbouring Se"}}}, "ground_state": {"method": "r²SCAN+rVV10", "program": "dft", "energy_above_hull_meV_per_atom": 43, "magnetic_order": "none"}, "notes_on_the_results": {"notes": ["The parameters are for atoms at rest. Velocities are for the γ ray of 77.3 keV. The splitting has the sign of eQVzz, for the ground level's tabulated quadrupole moment Q of +547 mb (Stone, IAEA, INDC(NDS)-0833, 2021).", "At Au the isomer shift comes out as +1.36 mm/s.", "By Löwdin's projections in the DFT code, Au's d orbitals hold 9.73 electrons, and dxy + dx²−y² − (dxz + dyz)/2 − dz² is +0.18, with z along the axis of Vzz. These counts move charge from anions to cations, so they compare only between sites with like neighbours, and to about 0.03 electron. A positive imbalance makes Vzz more positive, but uneven p orbitals, which aren't counted, often outweigh it.", "The isomer shift is against a source in Pt, from the density at the nucleus by a straight line that is fitted to the measured shifts of 12 sites. It misses those by nearly a fifth of their range, so the shift isn't given as a value."]}, "run_times": {"this_property": ["r²SCAN+rVV10 single point with electric field gradients (8 atoms, 192 k-points): 43 s on 4 vCPUs (Intel Xeon).", "r²SCAN+rVV10 single point (8 atoms, 192 k-points): 38 s on 4 vCPUs (AMD EPYC).", "Together these used 5.4 vCPU-minutes."]}}